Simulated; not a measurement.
{"formula": "CaCoSnO4", "space_group": "Imma", "property": "relaxed structure and formation energy", "method": {"name": "r²SCAN+U (U = 2.3 eV on Co)", "program": "dft", "known_error": "On oxides and halides with a U in our tests, it missed measured formation enthalpies by 0.03 eV per atom and volumes by 1% on average. Its competing phases and elements may have used any of our builds. Put on one zero, their energies agreed within 0.13 meV per atom in nine of ten, but about one magnetic run in fifty ended in another state."}, "notes": ["A learned potential took the relaxation's first steps, and DFT finished it. No distortion of lower symmetry was looked for, except any that an order of spins or orbitals brings, so the crystal may be unstable against one.", "The values with spin–orbit coupling rest on a further run, with no atom moved and the spins started along c. All the others leave it out.", "The hull is built from a list of measured and predicted phases of these elements, in the same method. Most of those were relaxed by a learned potential and then loosely by DFT, which in a few left the potential's cell as it was.", "The energies of the metals with a U, and of O₂, F₂ and Cl₂, each have a shift that is fitted to measured formation enthalpies.", "A label such as O1 counts that element's sites, in the structure's order.", "The formation energy is relative to fcc Ca, Co's fitted energy, grey Sn and O₂'s fitted energy.", "Our list of phases has no other structure of this formula, so none was compared.", "Its gap is called direct or indirect in the zone of the magnetic cell, which is twice as large as the crystal's primitive cell and folds its bands.", "In our tests on oxides, the gap in r²SCAN with a U missed measured ones by 0.5 eV on average, and was about as often too wide as too narrow.", "r²SCAN+U can choose the wrong magnetic order, or give one to a crystal that really has none."], "caution": "Some of these results are doubtful; see the notes after them.", "structure": {"cell": {"a": 6.32, "b": 6.333, "c": 9.224}, "sites": [["Ca", "4e", 0, 0.25, 0.6359], ["Co", "4c", 0.25, 0.25, 0.25], ["Sn", "4a", 0, 0, 0], ["O", "8h", 0, 0.0285, 0.2211], ["O", "8i", 0.2182, 0.25, 0.0076]], "relaxed_in": "r²SCAN+U (U = 2.3 eV on Co)", "before_relaxation": {"source": "a calculated one from the Alexandria database", "space_group": "Imma", "cell": {"a": 6.387, "b": 6.412, "c": 9.292}, "sites": [["Ca", "4e", 0, 0.25, 0.6363], ["Co", "4c", 0.25, 0.25, 0.25], ["Sn", "4a", 0, 0, 0], ["O", "8h", 0, 0.0298, 0.2226], ["O", "8i", 0.2196, 0.25, 0.0072]]}}, "values": {"formation_energy_eV_per_atom": -2.144, "energy_above_hull_meV_per_atom": 57, "band_gap_eV": 2.29, "gap_is_direct": true, "least_direct_gap_eV": 2.29, "density_g_per_cm3": 5.07, "volume_Å3_per_atom": 13.19, "magnetic_order": "antiferromagnetic", "kind_of_order_is_decided_in_this_method": true, "net_moment_μB_per_formula_unit": 0.0, "formation_energy_with_spin_orbit_eV_per_atom": -2.141, "band_gap_with_spin_orbit_eV": 2.28, "dimensions_of_bonding": 3, "is_polar": false, "nearest_neighbours_Å": {"Sn–O": 2.05, "Co–O": 2.13, "Ca–O": 2.2}, "neighbours": {"Ca": "4 O (2 at 2.20 and 2 at 2.22 Å) [CaO₄ tetrahedron]", "Co": "6 O (4 at 2.13 and 2 at 2.24 Å) [CoO₆ octahedron, angles 79 to 101°]", "Sn": "6 O (2 at 2.05 and 4 at 2.10 Å) [SnO₆ octahedron, angles 82 to 98°]", "O1": "1 Sn at 2.05 Å, 2 Co at 2.13 Å and 1 Ca at 2.20 Å", "O2": "2 Sn at 2.10 Å, 1 Ca at 2.22 Å and 1 Co at 2.24 Å"}, "shortest_distances_of_other_pairs_Å": {"Co–Co": 3.16, "Sn–Sn": 3.17, "Co–Sn": 3.21, "Ca–Co": 3.69, "Ca–Sn": 3.71, "Ca–Ca": 3.8}, "lowest_mixture_of_other_formulas": [{"formula": "CaSnO3", "space_group": "Pnma", "share_of_atoms": 0.714, "formation_energy_eV_per_atom": -2.589, "structure_is_from": "the Materials Project"}, {"formula": "CoO", "space_group": "P6_3mc", "share_of_atoms": 0.286, "formation_energy_eV_per_atom": -1.233, "structure_is_from": "the Materials Project"}], "energy_above_that_mixture_meV_per_atom": 57}, "notes_on_the_results": {"notes": ["Through its 4 O, Ca shares corners with 6 Co and 6 Sn. Through its 6 O, Co shares edges with 2 Co and 4 Sn, and corners with 6 Ca. Through its 6 O, Sn shares edges with 4 Co and 2 Sn, and corners with 6 Ca.", "The CoO in the mixture lies 4 meV per atom below its usual form, which is in space group Fm-3m (COD 1533087).", "Occupations of the d shells' natural orbitals, out of 1 for each spin, with U = 2.3 eV on Co: Co, majority 1.00 × 4, 0.99 and minority 0.99 × 2, 0.14, 0.09, 0.03.", "The electrons with a U may settle in several states, and this is the lowest that a search found in this cell."]}, "run_times": {"relaxation_and_ground_state": ["The learned potential PET-OMat, first guess at the structure, which DFT may not use (14 atoms): 8 s on 4 vCPUs (AMD EPYC).", "r²SCAN+U single point, 15 runs: from 8 s (14 atoms, 48 k-points, light settings) to 38 s (28 atoms, 24 k-points, spin-polarised, light settings) on 4 vCPUs (AMD EPYC), summing to 4.8 min.", "r²SCAN+U single point, 3 runs (spin-polarised): from 15 s (14 atoms, 200 k-points) to 27 s (28 atoms, 100 k-points) on 16 vCPUs (AMD EPYC), summing to 58 s.", "r²SCAN+U search for the lowest filling of the orbitals, 2 runs (spin-polarised, light settings): 30 s (28 atoms, 8 k-points) and 57 s (14 atoms, 16 k-points) on 4 vCPUs (AMD EPYC).", "r²SCAN+U relaxation (14 atoms, 48 k-points, spin-polarised, 6 steps): 12 s on 16 vCPUs (AMD EPYC).", "r²SCAN+U single point with band energies, 3 runs (28 atoms, spin-polarised): from 18 s (24 k-points, bands at 12 k-points) to 43 s (100 k-points, bands at 66 k-points) on 16 vCPUs (AMD EPYC), summing to 86 s.", "r²SCAN+U+SOC single point with band energies (28 atoms, 24 k-points, bands at 12 k-points): 3.5 min on 16 vCPUs (AMD EPYC).", "Together these used 2.0 vCPU-hours."]}}